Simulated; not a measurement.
{"formula": "Pd2CuGa6", "space_group": "P-3m1", "property": "Bader charges", "method": {"name": "r²SCAN, with Bader's analysis of the density", "program": "our DFT code", "known_error": "In our tests on over 100 crystals, our DFT code's and VASP's mean charges of an element differed by 0.01 e in the median, and by about 0.3 e at most, in perchlorates, where our DFT code's match a calculation with all the electrons."}, "notes": ["Sites are numbered by element in the order of the structure's list, and are given only where an element's atoms differ by 0.05 e or more.", "A Bader charge is not an oxidation state: in a salt it's usually smaller, and in an alloy it also counts how the atoms share the space.", "Our own script averages the atoms' charges, and gives any maximum of the density on a bond between two like atoms of a non-metal or metalloid to those atoms.", "Electrons between the atoms, as in an electride, count as an atom's unless the density has a maximum there."], "structure": {"cell": {"a": 4.116, "c": 10.301}, "sites": [["Pd", "2d", "1/3", "2/3", 0.326], ["Cu", "1a", 0, 0, 0], ["Ga", "2c", 0, 0, 0.2418], ["Ga", "2d", "1/3", "2/3", 0.076], ["Ga", "2d", "1/3", "2/3", 0.5763]], "relaxed_in": "r²SCAN", "starting_structure": "a calculated one from the Alexandria database"}, "values": {"mean_charges_e": {"Pd": -0.94, "Cu": -0.5, "Ga": 0.4}, "charges_of_unlike_sites_e": {"Ga1": 0.46, "Ga2": 0.28, "Ga3": 0.45}, "mean_basin_volumes_Å3": {"Pd": 20.3, "Cu": 15.0, "Ga": 15.9}}, "ground_state": {"method": "r²SCAN", "program": "our DFT code", "energy_above_hull_meV_per_atom": 10, "magnetic_order": "none"}, "run_times": {"this_property": ["Our DFT code, r²SCAN single point with Bader charges (9 atoms, 576 k-points): 21 s on 4 vCPUs (AMD EPYC)."]}}